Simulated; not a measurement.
{"formula": "Cu2SiS3", "space_group": "Cc", "property": "effective masses", "method": {"name": "r²SCAN without spin–orbit coupling or phonons, as the bare bands' conductivity masses, averaged over each edge's carriers at 300 K", "program": "The DFT code and BoltzTraP2 26.3.1", "known_error": "In our tests against HSE06 with spin–orbit coupling, r²SCAN's mean masses were 8% off for the electrons of 12 semiconductors and 13% off for the holes of nine, which were mostly too light."}, "notes": ["A carrier's mass is the harmonic mean over directions.", "The distance to the next band is the least at one k-point, among the states within 0.1 eV of the edge.", "The remaining notes are on the crystal's structure and ground state.", "r²SCAN puts Cu's and Ag's filled d levels too high, so such a compound's gap is typically 0.6 to 1.1 eV too narrow, and can close."], "structure": {"cell": {"a": 6.308, "b": 11.102, "c": 6.288, "beta": 108.31}, "sites": [["Cu", "4a", 0, 0.0875, 0], ["Cu", "4a", 0.0003, 0.2551, 0.4978], ["Si", "4a", 0.0216, 0.4152, 0.0203], ["S", "4a", 0.3716, 0.4158, 0.117], ["S", "4a", 0.3824, 0.2387, 0.6178], ["S", "4a", 0.3868, 0.0757, 0.1448]], "relaxed_in": "r²SCAN", "starting_structure": "a calculated one from the Materials Project"}, "values": {"electron_mass_mₑ": 0.33, "electron_masses_by_direction_mₑ": {"at 6° from the normal to the ab plane": 0.23, "at 6° from a": 0.4, "along b": 0.43}, "electron_density_of_states_mass_mₑ": 0.32, "effective_density_of_conduction_states_at_300_K_per_cm3": 4.4e+18, "conduction_bottom_at": "Γ", "distance_to_the_next_conduction_band_eV": 0.54, "hole_mass_mₑ": 1.2, "hole_masses_by_direction_mₑ": {"at 8° from the normal to the ab plane": 0.68, "along b": 1.7, "at 8° from a": 2.8}, "hole_density_of_states_mass_mₑ": 2.0, "effective_density_of_valence_states_at_300_K_per_cm3": 7.4e+19, "valence_top_at": "Γ", "distance_to_the_next_valence_band_eV": 0.06}, "ground_state": {"method": "r²SCAN", "program": "dft", "energy_above_hull_meV_per_atom": 6, "magnetic_order": "none"}, "run_times": {"this_property": ["r²SCAN single point with band energies, 5 runs (12 atoms, 45 k-points): from 8 s (bands at 88 k-points) to 29 s (bands at 320 k-points) on 16 vCPUs (AMD EPYC), summing to 1.7 min.", "BoltzTraP2, band interpolation and Boltzmann transport (12 atoms, 6 bands, 615 irreducible k-points): 9 s on 4 vCPUs (AMD EPYC).", "Together these used 28 vCPU-minutes."]}}